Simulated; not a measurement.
{"property": "the formation energy and dipole of a step, from a vicinal face", "crystal": "CoSi₂, in the fluorite structure", "terrace": "(111)", "step": "the B step (close-packed, with a triangular microfacet)", "vicinal_face": "(110)", "PBEsol_sizes_ang": {"terraces' width": 4.34, "step's period": 3.76, "step's height": 3.07}, "series": ["The B step (close-packed, with a triangular microfacet) on CoSi₂(111), by the terraces' width", "The B step (close-packed, with a triangular microfacet) between (111) terraces, on the (110) faces of fluorite crystals, by the crystal"], "method": "Plane-wave PAW DFT in VASP 6.6.1, in r²SCAN+rVV10, PBEsol, RPBE and LDA, with the datasets Si and Co (made for PBE), a cutoff of 400 eV and 0.3 eV of first-order Methfessel–Paxton smearing, from which the energies are extrapolated to none. In rVV10, b is 11.95. PBEsol relaxed the atoms, keeping their symmetry, until no force passed 0.010 eV/Å, with rough real-space projectors and 40 k-points in the whole zone. Each method's energy is a single point on that structure, stretched to the method's own bulk lattice, on 198 k-points in PBEsol and as dense a mesh in the others. Each slab's energy includes a small correction for the truncation of its Ewald sum. The runs have no spin. There is no spin–orbit, zero-point or thermal term. No reconstruction was tried, though some real faces and edges have one.", "definitions": "A vicinal face is a regular staircase of terraces and steps, each one layer high. The step's energy is the face's energy less that of its terraces, for each period or length of step, so it includes the steps' interaction at this spacing. The terraces' part is read from a straight line through the energies of relaxed flat slabs of 3 to 8 layers, whose single points have 867 k-points, at as many Co atoms for the area projected on the terrace. That fit, and the mean that gives the terrace's work function, weight the thicker slabs more. A layer is the three atomic planes Si–Co–Si, and the terrace ends in a whole one. The edge can end at different rows of atoms, and 3 such endings are given, from the lowest in PBEsol up. Each is the one that lacks fewest neighbours for its composition, of those in which each of the layer's planes ends in a whole row. Compositions that are off by 1.5 atoms or more in each period weren't tried, nor edges with a singly bonded atom. No edge with partly filled rows or swapped atoms was tried. An edge with more or less Si has an energy that depends on the chemical potentials. It's given midway between the limits that the pure elements set at 0 K, and at each limit, though other compounds may narrow that range. The dipole is the fall in the work function from the flat terrace's, times the face's area for each period of step and the vacuum's permittivity, and is positive with its positive end outward. Each slab was cut from the bulk crystal with a centre of inversion, so that its two faces are alike, and no atom is held. Lengths are in Å, and atoms are listed from the outermost in. Neighbours are those within 2.76 Å as cut. An atom's move and the mean change in its distances to them are from the slab as cut. Its d centre is the mean energy of its filled d states, relative to the Fermi level.", "known_errors": "This method missed our check against 13 measured step energies, some of which are free energies at high temperature. r²SCAN+rVV10's median error was 17% (PBEsol 11%, LDA 14%, RPBE 41%), within our mark of 20%, but only 61% of clearly different pairs came in the right order, where we asked for 80%. Its eight values on Cu, Ag, Pt and Pb were all within 20%, and two on TiN(100) within 31%. On Nb(110) it was five times the measured value, whose surface probably held oxygen. Its dipoles were 28% under the measured one on Cu(111), and 76% under on Pt(111). In PBEsol tests, steps' energies on Cu(111), Cu(100), Ru(0001), Mo(110) and Ir(111) stayed within ±1.5% in slabs 16 to 24 Å thick. Al's were up to 17% higher at 18 Å than at 24 Å with a denser k-mesh and wider smearing, and their dipoles were up to 3.5 times as large, or of the other sign. From 24 to 36 Å, four of Al's then stayed within ±3%, though their dipoles still moved by 10 to 28%. One on Ir(110) varied by ±9% from 18 to 30 Å, one on Pb(100) by ±10% from 18 to 24 Å, and one on Pb(111) by ±13% from 18 to 36 Å. On wide terraces of Cu and Ag, a k-mesh 1.7 times as dense each way moved them by 1 to 3%. Relaxing in each method moved those on Cu, Ru, Mo and TiN(100) by at most 0.5%. None of 13 steps found a lower structure when shaken in a cell twice as long.", "endings": [{"ending": "the first, in which the atom with fewest neighbours is Co, with 6, and each period has no excess of either element", "step_energy_meV_per_period": {"r²SCAN+rVV10": 748, "PBEsol": 712, "RPBE": 578, "LDA": 751}, "step_energy_meV_per_ang": {"r²SCAN+rVV10": 199.5, "PBEsol": 189.4, "RPBE": 151.8, "LDA": 200.9}, "agreement": "The methods agree on its sign, and their range is 25% of their mean.", "changes_in_PBEsol's_energy_per_period_in_numerical_checks": {"a slab about 13 Å thick in place of 18": "-21 meV (3%)", "a k-mesh about 1.25 times as coarse each way": "-4 meV (0%)", "the two flat slabs of the nearest thicknesses in place of the line through all": "-13 meV (2%)"}, "trial_with_spin": "In r²SCAN+rVV10, on the relaxation's k-mesh and begun with 1 μB on each transition-metal atom, the thinner slab kept no moment over 0.05 μB.", "vicinal_face's_surface_energy_J_per_m2": {"r²SCAN+rVV10": 2.199, "PBEsol": 2.001, "RPBE": 1.552, "LDA": 2.096}, "vicinal_face's_work_function_eV": {"r²SCAN+rVV10": 5.05, "PBEsol": 4.97, "RPBE": 4.78, "LDA": 5.15}, "step_dipole_debye_per_period": {"r²SCAN+rVV10": 0.127, "PBEsol": 0.085, "RPBE": 0.113, "LDA": 0.066}, "change_in_PBEsol's_dipole_on_the_thinner_slab": "+0.007 debye (9%)", "in_PBEsol": {"missing_neighbours_per_period_beyond_the_terraces'": 1.33, "fall_in_the_step's_energy_by_relaxation_meV_per_period": -18, "slab": {"face": "(110)", "atoms": {"Si": 16, "Co": 8}, "thickness_in_the_terrace's_layers": 6.0, "cell_ang": [[3.757, 0.0, 0.0], [0.0, 5.313, 0.0], [0.0, 0.0, 25.1]], "upper_face's_atoms_that_lack_neighbours": ["Co at 2.82 3.99 19.16; 6 neighbours; moved by +0.00 +0.00 +0.03; bonds +0.0%; d centre -1.96 eV", "Si at 0.94 -0.01 19.07; 7 neighbours; moved by +0.00 -0.01 -0.05; bonds -0.8%", "Si at 0.94 2.66 19.07; 7 neighbours; moved by +0.00 +0.01 -0.05; bonds -0.8%"]}}}, {"ending": "the second, in which the atom with fewest neighbours is Si, with 3, and each period has 1 more Si atom than the crystal and its terraces would have", "step_energy_meV_per_period": {"r²SCAN+rVV10": 1508, "PBEsol": 1442, "RPBE": 1323, "LDA": 1523}, "step_energy_meV_per_ang": {"r²SCAN+rVV10": 401.9, "PBEsol": 383.9, "RPBE": 347.3, "LDA": 407.3}, "agreement": "The methods agree on its sign, and their range is 14% of their mean.", "step_energy_at_the_Co-rich_limit_meV_per_period": {"r²SCAN+rVV10": 1832, "PBEsol": 1880, "RPBE": 1640, "LDA": 1984}, "step_energy_at_the_Si-rich_limit_meV_per_period": {"r²SCAN+rVV10": 1184, "PBEsol": 1005, "RPBE": 1005, "LDA": 1061}, "changes_in_PBEsol's_energy_per_period_in_numerical_checks": {"a slab about 13 Å thick in place of 18": "+1 meV (0%)", "a k-mesh about 1.25 times as coarse each way": "-3 meV (0%)", "the two flat slabs of the nearest thicknesses in place of the line through all": "+15 meV (1%)"}, "trial_with_spin": "In r²SCAN+rVV10, on the relaxation's k-mesh and begun with 1 μB on each transition-metal atom, the thinner slab kept no moment over 0.05 μB.", "vicinal_face's_surface_energy_J_per_m2": {"r²SCAN+rVV10": 2.81, "PBEsol": 2.587, "RPBE": 2.134, "LDA": 2.722}, "vicinal_face's_work_function_eV": {"r²SCAN+rVV10": 5.09, "PBEsol": 4.94, "RPBE": 4.82, "LDA": 5.08}, "step_dipole_debye_per_period": {"r²SCAN+rVV10": 0.106, "PBEsol": 0.103, "RPBE": 0.092, "LDA": 0.103}, "change_in_PBEsol's_dipole_on_the_thinner_slab": "+0.009 debye (9%)", "in_PBEsol": {"missing_neighbours_per_period_beyond_the_terraces'": 5.33, "fall_in_the_step's_energy_by_relaxation_meV_per_period": 105, "slab": {"face": "(110)", "atoms": {"Si": 16, "Co": 7}, "thickness_in_the_terrace's_layers": 5.2, "cell_ang": [[3.757, 0.0, 0.0], [0.0, 5.313, 0.0], [0.0, 0.0, 27.0]], "upper_face's_atoms_that_lack_neighbours": ["Si at 1.88 4.58 20.68; 3 neighbours; moved by +0.00 +0.60 -0.34; bonds -3.0%", "Co at 1.88 2.70 19.24; 7 neighbours; moved by +0.00 +0.05 +0.10; bonds +1.7%; d centre -2.19 eV", "Si at 0.00 4.02 19.13; 9 neighbours; moved by +0.00 +0.03 +0.00; bonds -1.5%", "Si at 0.00 1.31 19.13; 7 neighbours; moved by +0.00 -0.02 -0.01; bonds +0.2%"]}}}, {"ending": "the third, in which the atom with fewest neighbours is Co, with 4, and each period has 1 fewer Si atom than the crystal and its terraces would have", "step_energy_meV_per_period": {"r²SCAN+rVV10": 1750, "PBEsol": 1742, "RPBE": 1307, "LDA": 1837}, "step_energy_meV_per_ang": {"r²SCAN+rVV10": 466.3, "PBEsol": 463.6, "RPBE": 343.2, "LDA": 491.4}, "agreement": "The methods agree on its sign, and their range is 32% of their mean.", "step_energy_at_the_Co-rich_limit_meV_per_period": {"r²SCAN+rVV10": 1426, "PBEsol": 1304, "RPBE": 989, "LDA": 1375}, "step_energy_at_the_Si-rich_limit_meV_per_period": {"r²SCAN+rVV10": 2074, "PBEsol": 2179, "RPBE": 1625, "LDA": 2299}, "changes_in_PBEsol's_energy_per_period_in_numerical_checks": {"a slab about 13 Å thick in place of 18": "+10 meV (1%)", "a k-mesh about 1.25 times as coarse each way": "-3 meV (0%)", "the two flat slabs of the nearest thicknesses in place of the line through all": "-13 meV (1%)"}, "trial_with_spin": "In r²SCAN+rVV10, on the relaxation's k-mesh and begun with 1 μB on each transition-metal atom, the thinner slab kept no moment over 0.05 μB.", "vicinal_face's_surface_energy_J_per_m2": {"r²SCAN+rVV10": 3.004, "PBEsol": 2.828, "RPBE": 2.122, "LDA": 2.977}, "vicinal_face's_work_function_eV": {"r²SCAN+rVV10": 4.51, "PBEsol": 4.47, "RPBE": 4.28, "LDA": 4.68}, "step_dipole_debye_per_period": {"r²SCAN+rVV10": 0.412, "PBEsol": 0.353, "RPBE": 0.386, "LDA": 0.311}, "change_in_PBEsol's_dipole_on_the_thinner_slab": "-0.011 debye (3%)", "in_PBEsol": {"missing_neighbours_per_period_beyond_the_terraces'": 5.33, "fall_in_the_step's_energy_by_relaxation_meV_per_period": 259, "slab": {"face": "(110)", "atoms": {"Co": 8, "Si": 14}, "thickness_in_the_terrace's_layers": 6.0, "cell_ang": [[3.757, 0.0, 0.0], [0.0, 5.313, 0.0], [0.0, 0.0, 25.1]], "upper_face's_atoms_that_lack_neighbours": ["Co at 2.82 4.25 18.98; 4 neighbours; moved by +0.00 +0.27 -0.14; bonds -3.1%; d centre -1.73 eV", "Si at 0.94 3.07 18.91; 5 neighbours; moved by +0.00 +0.41 -0.21; bonds -3.6%", "Co at 0.94 1.39 17.35; 7 neighbours; moved by +0.00 +0.06 +0.10; bonds +0.8%; d centre -2.23 eV", "Si at 2.82 0.09 17.13; 8 neighbours; moved by +0.00 +0.09 -0.12; bonds -1.8%"]}}}], "terrace's_surface_energy_J_per_m2": {"r²SCAN+rVV10": 1.955, "PBEsol": 1.751, "RPBE": 1.348, "LDA": 1.822}, "terrace's_work_function_eV": {"r²SCAN+rVV10": 5.29, "PBEsol": 5.13, "RPBE": 4.99, "LDA": 5.27}, "crystal's_formation_energy_eV_per_formula_unit": {"r²SCAN+rVV10": -1.3, "PBEsol": -1.75, "RPBE": -1.27, "LDA": -1.85}, "bulk_lattices_ang": {"r²SCAN+rVV10": {"a": 5.307}, "PBEsol": {"a": 5.313}, "RPBE": {"a": 5.385}, "LDA": {"a": 5.287}}, "run_times": ["r²SCAN+rVV10 fit of a bulk lattice, in VASP, 3 runs (2 to 3 atoms): 133 to 2,502 s each on 16 vCPUs (AMD EPYC, Intel Xeon).", "PBEsol fit of a bulk lattice, in VASP, 3 runs (2 to 3 atoms): 43 to 775 s each on 16 vCPUs (AMD EPYC).", "RPBE fit of a bulk lattice, in VASP, 3 runs (2 to 3 atoms): 58 to 839 s each on 16 vCPUs (AMD EPYC).", "LDA fit of a bulk lattice, in VASP, 3 runs (2 to 3 atoms): 46 to 757 s each on 16 vCPUs (AMD EPYC).", "PBEsol relaxation of a slab, in VASP, 12 runs (9 to 24 atoms): 92 to 1,016 s each on 16 vCPUs (AMD EPYC, Intel Xeon).", "r²SCAN+rVV10 single point of a slab, in VASP, 13 runs (9 to 24 atoms): 230 to 1,472 s each on 16 vCPUs (AMD EPYC, Intel Xeon).", "PBEsol single point of a slab, in VASP, 15 runs (9 to 24 atoms): 120 to 585 s each on 16 vCPUs (AMD EPYC, Intel Xeon).", "RPBE single point of a slab, in VASP, 9 runs (9 to 24 atoms): 90 to 521 s each on 16 vCPUs (AMD EPYC, Intel Xeon).", "LDA single point of a slab, in VASP, 9 runs (9 to 24 atoms): 70 to 552 s each on 16 vCPUs (AMD EPYC, Intel Xeon)."]}